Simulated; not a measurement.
{"title": "Selective deposition: Hf(NMe₂)₄ [tetrakis(dimethylamido)hafnium] on a layer of the inhibitor butanal on amorphous Si₃N₄ with 4.3 NH₂ and 4.3 NH per nm²", "layer": {"each_molecule_binds_by": "butanal → C₄H₈O*", "note": "The layer is taken as given here, whether or not it would form and last at a process's temperature."}, "notation": "A star marks what is bound to the surface, and an inhibitor's group is written as its formula in square brackets.", "series": [{"series": "Selective deposition: Hf(NMe₂)₄ [tetrakis(dimethylamido)hafnium] on a layer of butanal on each surface", "what_changes": "the surface"}, {"series": "Selective deposition: each precursor on a layer of butanal on amorphous Si₃N₄ with 4.3 NH₂ and 4.3 NH per nm²", "what_changes": "the precursor"}, {"series": "Selective deposition: Hf(NMe₂)₄ [tetrakis(dimethylamido)hafnium] on a layer of each inhibitor on amorphous Si₃N₄ with 4.3 NH₂ and 4.3 NH per nm²", "what_changes": "the inhibitor"}], "method": {"slab": "The slab was cut from a glass that learned NEP potentials quenched from the melt, and that r²SCAN+rVV10 relaxed to zero stress. Its lower part is held, and the cut bonds there are capped with H. The learned PET-MAD-S 1.6 annealed both the glass and the slab's top, and r²SCAN+rVV10 then chose among several forms. Learned potentials proposed the layer's packing. For this record DFT relaxed all but the 39 held atoms of the slab's 118 (Si₃₁C₄H₃₆N₄₆O), in a periodic cell of 10.73 by 10.87 Å at 87° (1.16 nm²) that is 27.5 Å high.", "dft": "Plane-wave PAW DFT, with a cutoff of 540 eV (around which the plane waves fade out), the Γ point alone, Gaussian smearing of 0.01 eV and a dipole correction. Each gas is one molecule in a box, at the same cutoff. Structures were converged on r²SCAN+rVV10's own forces, to 0.05 eV/Å, or at worst 0.1, unless a doubt says otherwise, by our optimiser, in which a learned potential only chooses the next point. Each energy is then a single point with a search for lower electronic states, magnetic ones included. The values in HSE06-D3(BJ), optB88-vdW and rev-vdW-DF2 are such single points on r²SCAN+rVV10's structures, and not those methods' own minima or saddles.", "search": "The structures were proposed by the potential PET-MAD (PET-MAD-S 1.6, learned from r²SCAN without spin), with D3(BJ) added. For binding, the whole precursor was dropped on the layer from up to 32 starts, and the lowest were briefly annealed with the layer. A reaction's own start counts as bound too, unless the potential's way in to it has a hump that would hinder it. A lower start behind such a hump is noted, or listed as a reaction if it binds by over 1.8 eV. Each search's energies count from the lowest, in DFT, of a few forms of the layer alone, among them any lower one that it had itself made. These reactions were searched, unless a note says otherwise: the sort that is fastest on the clean face and up to two others, at the roomiest places that the layer leaves, and the likeliest of a few sorts of attack on the inhibitor. For each, the precursor was lowered into the layer from up to 32 starts, held with its bonds half made, and annealed. The lowest structures were climbed to saddles, or scanned along those bonds. Where the top was low, the precursor was also drawn back out by stages, to look for a higher point on its way in. DFT then converged the best path's top and its products, but didn't follow the path between them. A saddle has a negative curvature in DFT along the reacting bonds, and may have soft unstable motions besides. Where none was reached, the top is a structure that springs held, without the springs' energy, which can lie above or below the true saddle. Where the way in has a top too, the values are for the one whose free energy at 500 K is estimated to be higher, and each rate takes whichever is higher by its own method and temperature. A second learned potential also annealed some of the best structures, and its structure is used where DFT found that clearly lower. A lower pose or path, or another reaction altogether, may exist.", "states": "All of these are r²SCAN+rVV10's, unless a key names another method. An atom's number is its place in the cell, and a bonded neighbour is any atom within about 1.3 times the sum of the covalent radii, which at a saddle can be a mere contact. Energies count from the surface before the step, with any arriving gas far away. A slab's gap and edges are those of the whole thin slab at its k-points, surface states and underside included, so they aren't the material's own. The dipole is the whole cell's, and is positive where its positive end is on top. The room above a site is the mean distance to the inhibitors' nearest heavy atom from points 1.5, 3 and 4.5 Å above it, each counted up to 6 Å. Positions are those of the precursor and the atoms that hold it, with the vacuum along +z.", "rates": "Rates are by transition-state theory, from each named method's energies on r²SCAN+rVV10's structures, with a value for each temperature. The spread is the range of the methods' logarithms. rev-vdW-DF2 and optB88-vdW are close kin, so their agreement shows little. Gases are ideal, with their translation, rigid rotation, symmetry number and spin. Calculated vibrations are r²SCAN+rVV10's harmonic ones, of the whole molecule and of the surface's light atoms that it engages. A small imaginary one counts as real, and any under 50 cm⁻¹ is raised to that. Estimated vibrations come from a rule of ours, which turns a gas's rigid motions into soft vibrations and is fitted to calculated ones, so their prefactors are only typical ones. On 919 calculated states, most of them outside that fit, it misses the free energy's thermal part by 12% on average (about 13-fold in a rate at 280 °C), and by far more with bulky ligands, so it's shifted to match a like calculated state where there is one. For a bulky precursor that is bonded or reacting on an insulator's layer, that shift instead comes from fits of ours to how tightly its structure is held, made on about 4,000 calculated states. With each face left out in turn, they miss those states' thermal part by 5% on average (about threefold in a rate at 250 °C). They're less sure in the most crowded states, and at a top that is no saddle. Every site is taken to cover 0.2 nm², to match the calculated one, to ignore its neighbours and to trap each molecule that strikes it while it's empty. Desorption follows from that by detailed balance. “At once” marks a constant over kT/h, about 10¹³ s⁻¹, where this theory fails and no spread is given. A reaction's rate is how fast an unreacted site is converted for good, if that were its only reaction. A product can fall back until its by-product leaves, or until a further step uses it up, which is assumed to take a second. Only the time that a site spends unreacted is counted, so a rate can exceed that step's. The rate includes the wait for a molecule, so it can't exceed the collisions, and methods that all reach that limit may still differ on the barrier. Tunnelling, other conformers and a weakly bound molecule's free gliding are left out, so the spread isn't the whole error. These are single steps on an ideal face, and not rates of growth."}, "known_errors": ["This method's transition states missed our check against measurements: r²SCAN+rVV10 put 18 of 19, mostly of small molecules on silicon and metals, lower against the gas than experiments do, and was off by 0.38 eV on average (76% of their mean size, or 3.7 decades in a rate at 250 °C), and rev-vdW-DF2 by 0.30 eV (59%). A second check judged r²SCAN+rVV10's mean errors by pass marks that we fixed beforehand. Its measurements are mostly of small molecules, and its desorptions mostly of weakly bound ones, near 200 K. The 55 free-energy barriers to desorption from metals were 22% off, mostly too high, which passes, but is no better than guessing one value for all (rev-vdW-DF2 was 30% off, mostly too low, and misses). Without Au and Ag r²SCAN+rVV10's error is 32%, which would miss. The 31 on bare oxides and graphite were 18% off, which passes (rev-vdW-DF2 was 29% off, and misses). The 20 prefactors of desorption were 1.5 decades off, mostly too high, which only just passes, but is no better than guessing one value for all. The 16 free-energy barriers to a first reaction on metals were 26% off, mostly too low, which misses (rev-vdW-DF2 was 26% off, mostly too low, and misses). The 14 free-energy barriers to a layer's decomposition on metals were 51% off, mostly too high, which misses, and is no better than guessing one value for all (rev-vdW-DF2 was 50% off, and misses). The worst was four times too high, in a perfect layer that left its fragments no free site, and 3 more layers gave no value. The 10 chances that a precursor reacts at a collision were 4.2 decades off, too high in 8, which misses, and is no better than guessing one value for all (rev-vdW-DF2 was 4.0 decades off, too high in 8, and misses). About half of those references are our estimates from the dose that saturates a face, whereas the calculation is for its best site. The 12 chances that H₂ or CH₄ reacts at a collision with a metal were 1.6 decades off, too high in 12, which passes (rev-vdW-DF2 was 1.0 decades off, too high in 10, and passes). The 43 full layers' densities were 27% off, which misses. On metals the outcome was right for 42 of 43 molecules that react on heating, and 18 of 27 that leave whole, which misses. Another 5 of its slowest cases hadn't ended. No rate was checked for a precursor of Mo, Ru or Hf, on a native oxide, or for any precursor on a layer.", "The layer is one packing in a small periodic cell, on an ideal slab, and a missing molecule repeats in every cell. A real layer has a range of gaps, and boundaries and dirt, and can spread aside to make room. A co-reactant can also change it, as by hydrolysing a silane's remaining ligands. So these numbers don't say whether a real film grows. No barrier in a layer has been checked against a measurement.", "Forty cases on layers were searched again, from another seed and with twice the effort. In r²SCAN+rVV10, 76 bound states moved by 0.06 eV on average (5% of the binding), and three were lower by 0.2 to 0.9 eV. 126 reactions' tops moved by 0.15 eV (13% of their mean distance from the gas's level): 12 were lower by 0.2 to 1.3 eV, and 14 higher by 0.2 to 1.0. So the fastest rate at 250 °C moved over a hundredfold on 17 of 75 faces. Both searches share their potentials and their rules for sites, and can miss the same path.", "Outside the rates, energies are electronic ones, extrapolated to no smearing, with no zero-point, thermal or entropy terms and no spin–orbit coupling. They hold for this slab and coverage, and the slab's size wasn't varied for this case.", "These are calculated steps on ideal slabs, and no forecast of whether or where a film grows, even where the methods agree. A rule that we built on such steps called 22 of 50 published cases of selective deposition rightly (44%), where always saying “no selectivity” gets 25.", "The Si₃N₄ slab isn't in its lowest form. The values here count from the slab as it was prepared, unless they say otherwise."], "doubts": ["This is one patch of 1.2 nm² of one glass, whose sites differ from each other and from other patches'. Its top has tetrahedra that share an edge, which may be unusually reactive."], "on_the_full_layer": {"the_layer_alone": {"room_above_the_roomiest_site_Å": 6.0, "gap_eV": {"r²SCAN+rVV10": 3.91, "HSE06-D3(BJ)": 4.53}, "band_edges_from_the_vacuum_eV": {"r²SCAN+rVV10": {"highest_filled": -4.72, "lowest_empty": -0.81}, "HSE06-D3(BJ)": {"highest_filled": -5.35, "lowest_empty": -0.83}}, "dipole_e_Å": 0.37}, "binding": {"value": {"quantity": "adsorption energy of the whole precursor, which is negative where it binds", "eV": {"r²SCAN+rVV10": -1.19, "HSE06-D3(BJ)": -1.21, "optB88-vdW": -1.28, "rev-vdW-DF2": -0.85}, "agreement": "The slab's 4 methods with dispersion agree on the sign, and span 0.43 eV, or 36% of r²SCAN+rVV10's value."}, "held_by": "bonding of its Hf to the face's N and hydrogen bonding of its N to the face's H", "shortest_distances_Å": {"its N to the face's H": 1.98, "its Hf to the face's N": 2.42}, "height_of_its_Hf_above_the_undisturbed_layer's_highest_heavy_atom_Å": -2.6, "bader_charge_of_the_bound_molecule_e": -0.05}, "reactions": [{"sort": "exchange of its NMe₂ with the face's N–H", "equation": "N–H* + Hf(NMe₂)₄ → N–Hf(NMe₂)₃* + HNMe₂"}, {"sort": "an attack across the C–N bond that anchors the inhibitor", "equation": "N–[C₄H₈O]* + Hf(NMe₂)₄ → N–Hf(NMe₂)₃* + [C₄H₈O]NMe₂*", "outcome": "DFT converged a saddle, which in the learned potential leads from the whole precursor to the products. On the way in between the inhibitors, the potential found no hump that lay above both its own top of the reaction and a level 1.1 eV under the gas.", "values": [{"quantity": "energy of the saddle, from the layer and the gas apart", "eV": {"r²SCAN+rVV10": 1.19, "HSE06-D3(BJ)": 1.4, "optB88-vdW": 0.85, "rev-vdW-DF2": 1.31}, "agreement": "The slab's 4 methods with dispersion agree on the sign, and span 0.55 eV, or 46% of r²SCAN+rVV10's value."}, {"quantity": "barrier, from the bound precursor to the saddle", "eV": {"r²SCAN+rVV10": 2.38, "HSE06-D3(BJ)": 2.61, "optB88-vdW": 2.13, "rev-vdW-DF2": 2.16}, "agreement": "The slab's 4 methods with dispersion span 0.48 eV, or 20% of r²SCAN+rVV10's value."}, {"quantity": "reaction energy with all the products on the surface, from the layer and the gas apart", "eV": {"r²SCAN+rVV10": -0.34, "HSE06-D3(BJ)": -0.33, "optB88-vdW": -0.54, "rev-vdW-DF2": -0.1}, "agreement": "The slab's 4 methods with dispersion agree on the sign, and span 0.44 eV, or 129% of r²SCAN+rVV10's value."}], "states": [{"state": "the reaction's top", "energy_eV": 1.19, "lengths_Å": {"C109–N121": 3.15, "Hf119–N72": 2.24, "C109–N72": 2.72, "Hf119–N121": 2.12}, "height_of_its_Hf_above_the_undisturbed_layer's_highest_heavy_atom_Å": -2.1, "bonded_neighbours_Å": {"N72": "H90 1.02, Si69 1.68, Hf119 2.24", "C109": "H118 1.09, O110 1.27, C108 1.47", "Hf119": "N139 2.09, N148 2.11, N121 2.12, N130 2.13, N72 2.24", "N121": "C122 1.44, C120 1.44, Hf119 2.12"}, "bader_charges_e": {"N72": -1.77, "C109": 0.82, "Hf119": 2.5, "N121": -1.22}, "gap_eV": {"r²SCAN+rVV10": 0.79, "HSE06-D3(BJ)": 1.56}, "dipole_e_Å": -0.18}, {"state": "the products on the surface", "energy_eV": -0.34, "lengths_Å": {"C109–N121": 1.5, "Hf119–N72": 2.05, "C109–N72": 2.84, "Hf119–N121": 2.59}, "height_of_its_Hf_above_the_undisturbed_layer's_highest_heavy_atom_Å": -2.3, "bonded_neighbours_Å": {"N72": "H90 1.02, Si69 1.69, Hf119 2.05", "C109": "H118 1.10, O110 1.41, N121 1.50, C108 1.55", "Hf119": "N139 2.04, N72 2.05, N130 2.09, N148 2.10, N121 2.59", "N121": "C122 1.46, C120 1.47, C109 1.50, Hf119 2.59"}, "bader_charges_e": {"N72": -1.74, "C109": 0.85, "Hf119": 2.46, "N121": -1.05}, "gap_eV": {"r²SCAN+rVV10": 3.24, "HSE06-D3(BJ)": 3.81}, "dipole_e_Å": 0.41}]}], "not_searched": ["The clean face's reaction Hf(NMe₂)₄ → HfC₈H₂₄N₄*, with new covalent bonds, with further changes of bonds wasn't searched here."], "rates": {"celsius": [150, 250, 350], "gas_pressure_Pa": 10, "log10_collisions_with_a_site_per_second": [4.1, 4.1, 4.0], "the_whole_molecule": {"vibrations": "estimated", "entropy_of_adsorption_J_per_mol_K_at_250_C_and_1_bar": -306, "desorption": {"log10_rate_constant_per_second": {"r²SCAN+rVV10": [10.5, "at once", "at once"], "rev-vdW-DF2": ["at once", "at once", "at once"], "optB88-vdW": [9.5, 12.3, "at once"], "HSE06-D3(BJ)": [10.4, 13.0, "at once"]}}, "log10_share_of_sites_taken_if_it_did_not_react": {"r²SCAN+rVV10": [-6.4, -9.0, -10.7], "rev-vdW-DF2": [-10.5, -12.3, -13.5], "optB88-vdW": [-5.4, -8.2, -10.1], "HSE06-D3(BJ)": [-6.2, -8.9, -10.6], "spread": [5.1, 4.1, 3.4]}}, "reactions": [{"equation": "N–H* + Hf(NMe₂)₄ → N–Hf(NMe₂)₃* + HNMe₂"}, {"equation": "N–[C₄H₈O]* + Hf(NMe₂)₄ → N–Hf(NMe₂)₃* + [C₄H₈O]NMe₂*, where the inhibitor's group is in square brackets", "note": "By r²SCAN+rVV10 at 350 °C its product mostly falls back, so its rate rests on the assumed further step, and would be higher if that is quicker.", "vibrations": "estimated", "over_its_transition_state_from_the_bound_molecule": {"log10_prefactor_per_second_at_250_C": 13.9, "log10_rate_constant_per_second": {"r²SCAN+rVV10": [-15.2, -9.6, -5.8], "rev-vdW-DF2": [-12.5, -7.5, -4.1], "optB88-vdW": [-12.1, -7.2, -3.8], "HSE06-D3(BJ)": [-17.9, -11.8, -7.7], "spread": [5.8, 4.6, 3.9]}}, "log10_rate_per_site_per_second_if_it_were_the_only_reaction": {"r²SCAN+rVV10": [-21.5, -18.6, -17.6], "rev-vdW-DF2": [-23.0, -20.0, -19.5], "optB88-vdW": [-17.5, -15.6, -15.9], "HSE06-D3(BJ)": [-24.1, -20.7, -18.4], "spread": [6.6, 5.1, 3.6]}}]}}, "run_times": ["annealing of the layer with the learned potential PET-MAD and D3(BJ) (118 atoms): 681 s on 16 vCPUs (AMD EPYC).", "search for the precursor's poses on the layer with the learned potential PET-MAD and D3(BJ) (155 atoms): 1,225 s on 16 vCPUs (AMD EPYC).", "search for the precursor's reaction in the layer with the learned potential PET-MAD and D3(BJ), 2 runs (155 atoms): 2,966 to 5,906 s each on 16 vCPUs (AMD EPYC).", "r²SCAN+rVV10 relaxation of a molecule in the DFT code, with the learned potential PET-MAD choosing the steps (37 atoms): 101 s on 16 vCPUs (AMD EPYC).", "r²SCAN+rVV10 single point of a molecule in the DFT code, with a search for lower electronic states (37 atoms): 54 s on 16 vCPUs (AMD EPYC).", "r²SCAN+rVV10 relaxation, with the learned potential PET-MAD choosing the steps, 8 runs (118 to 155 atoms): 25 to 111 s each on 16 vCPUs (AMD EPYC, Intel Xeon).", "anneals by molecular dynamics, and relaxations with a learned potential, and not DFT, 4 runs (155 atoms): 139 to 188 s each on one shared H100.", "r²SCAN+rVV10 single point, with a search for lower electronic states, 7 runs (118 to 155 atoms): 65 to 113 s each on 16 vCPUs (AMD EPYC, Intel Xeon).", "r²SCAN+rVV10 search for a saddle in the DFT code, with the learned potential PET-MAD choosing the steps, 3 runs (155 atoms): 72 to 135 s each on 16 vCPUs (AMD EPYC).", "r²SCAN+rVV10 relaxation of a molecule in the DFT code, with the learned potential PET-MAD choosing the steps (10 atoms): 20 s on 8 vCPUs (AMD EPYC).", "r²SCAN+rVV10 single point of a molecule in the DFT code, with a search for lower electronic states (10 atoms): 21 s on 8 vCPUs (AMD EPYC).", "rev-vdW-DF2 single point, with a search for lower electronic states (118 atoms): 38 s on 16 vCPUs (AMD EPYC).", "optB88-vdW single point, with a search for lower electronic states (118 atoms): 30 s on 16 vCPUs (AMD EPYC).", "HSE06-D3(BJ) single point, with a search for lower electronic states (118 atoms): 13 s on one H200.", "rev-vdW-DF2 single point of a molecule in the DFT code, with a search for lower electronic states (37 atoms): 31 s on 16 vCPUs (AMD EPYC).", "optB88-vdW single point of a molecule in the DFT code, with a search for lower electronic states (37 atoms): 23 s on 16 vCPUs (AMD EPYC).", "HSE06-D3(BJ) single point of a molecule in the DFT code, with a search for lower electronic states (37 atoms): 22 s on one H200.", "rev-vdW-DF2 single point of a molecule in the DFT code, with a search for lower electronic states (10 atoms): 14 s on 8 vCPUs (AMD EPYC).", "optB88-vdW single point of a molecule in the DFT code, with a search for lower electronic states (10 atoms): 15 s on 8 vCPUs (AMD EPYC).", "HSE06-D3(BJ) single point of a molecule in the DFT code, with a search for lower electronic states (10 atoms): 18 s on 8 vCPUs (AMD EPYC).", "rev-vdW-DF2 single points on 6 structures in the DFT code, with a search for lower electronic states (155 atoms): 211 s on 16 vCPUs (AMD EPYC).", "optB88-vdW single points on 6 structures in the DFT code, with a search for lower electronic states (155 atoms): 358 s on 16 vCPUs (AMD EPYC).", "HSE06-D3(BJ) single points on 6 structures in the DFT code, with a search for lower electronic states (155 atoms): 68 s on one H200.", "r²SCAN+rVV10 force constants by finite differences in the DFT code, 6 runs (37 to 155 atoms): 299 to 1,843 s each on 16 vCPUs (AMD EPYC)."]}